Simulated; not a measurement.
{"formula": "PbF2", "space_group": "Fm-3m", "property": "the optical frequencies, with the atoms that move in each", "method": {"name": "lattice dynamics at Γ, starting from the crystal as relaxed in SCAN", "program": "VASP 6.6.1", "run_in": "SCAN", "as_run": ["VASP calculated the vibrations at Γ from displacements in SCAN, for the relaxed crystal."], "in_general": "The harmonic frequencies at the zone centre of the primitive cell are calculated in the ground state's own method and magnetic order, for a metal or an insulator. They leave out the longitudinal shift, anharmonicity and the rest of the zone, so they can't show that a crystal is stable. Against 15 or more crystals' measurements, r²SCAN's and HSE06's highest frequency was typically 2 or 3% off, more if soft. Our DFT code gives the force constants, or VASP the forces on displaced atoms, from which our own scripts take them. The scripts impose the crystal's symmetry and the acoustic sum rule, and find the modes."}, "notes": ["VASP calculated the vibrations at Γ from displacements in SCAN, for the relaxed crystal."], "values": {"lowest_optical_vibration_at_Γ_in_cm⁻¹": 115, "highest_vibration_at_Γ_without_the_longitudinal_shift_in_cm⁻¹": 254}, "structure": {"cell": {"a": 5.906}, "sites": [["Pb", "4a", 0, 0, 0], ["F", "8c", 0.25, 0.25, 0.25]], "relaxed_in": "SCAN", "starting_structure": "a measured one from the Crystallography Open Database"}, "notes_on_the_results": {"notes": ["Optical vibrations at Γ in cm⁻¹, each with the element that has the largest share of its kinetic energy: 115 (×3, 85% F), 254 (×3, 100% F). In a polar crystal these are the transverse frequencies.", "Each element's frequency in cm⁻¹, if one of its atoms moved in every primitive cell, all in step, with the other atoms held, as a root mean square over sites and directions: Pb 45 and F 195. The root mean square of all the frequencies at Γ, with the three acoustic ones as zero, is 161 cm⁻¹."]}, "run_times": {"this_calculation": ["VASP, SCAN forces in one displaced cell for Γ phonons, 4 runs (3 atoms, 6×6×6 k-mesh): 26 to 28 s each on 16 vCPUs, summing to 1.8 min."]}}